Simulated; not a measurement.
{"material": "amorphous Be₀.₅Hf₀.₅O₀.₉₁N₀.₃₉ on GaN", "family": "amorphous insulators on GaN and silicon carbide", "design": {"channel": "GaN", "host": "Be", "guest": "Hf", "share": 0.5, "nitrogen": 0.3}, "what": "one cell of amorphous Be₀.₅Hf₀.₅O₀.₉₁N₀.₃₉", "formula": "Be26Hf26N20O48", "method": "Quenched from the melt with the learned potential PET-MAD, which also gave the vibrations, and relaxed with its cell in r²SCAN (our DFT code). The gap with vibrations is from one snapshot, so its difference from the gap at rest is noisy. A gap is at Γ. It passes over one filled level for every 20 anions, and up to as many empty ones that are spread over fewer than ten atoms. The optical permittivity is from r²SCAN in VASP.", "check_against_measurements": {"summary": "Barriers for holes were compared with 18 photoemission values from three groups, mostly of simple oxides on GaN. A change of insulator within one group's values was 0.63 eV off, against 1.03 eV for predicting no change, but among the metal oxides alone it was hardly better than predicting no change. Barriers for electrons failed the same check (1.6 eV off, no better than no change), and oxynitrides, the interface's own dipole and the other properties are unchecked.", "properties": {"barrier for holes": {"bar": "missed, with an error in a change of 0.63 eV, where 0.5 was allowed and predicting no change gives 1.03", "least_change_taken_as_resolved": "0.65 eV"}}, "failed": {"barrier for electrons": "an error in a change of 1.63 eV, against a bar of 0.50 and 1.60 for predicting no change"}}, "known_limit": "Against 12 measured cases on GaN and SiC, ten of this method's conduction edges were within about 0.8 eV, as often high as low. MgO's was about 3 eV too low, and that of an oxide of Al and Ti 1.5 eV too high. So a change in the barrier for electrons between insulators was no better than predicting none.", "caveats": ["By our own rule, a cell is partly crystallised if its cations' strongest Bragg peak is over half a perfect crystal's. Glassy ones have 0.15 to 0.4 of it, and some lie between.", "The hybrid's gaps of these glasses can miss those of real films by about 2 eV either way. Silica's is 9.9 eV against a measured 8.9 (Afanas'ev and Stesmans, 2000), and MgO's barriers on GaN are 2.3 eV for holes and 0.1 for electrons, against a measured 1.2 and 2.8 (Supardan and colleagues, 2019)."], "quench_ps": 14.4, "partly_crystallised": false, "density_g_cm3": 7.544, "optical_permittivity_zz": 4.556, "gap_ev": {"r2scan": 3.568, "hse06": 4.431, "dielectric_dependent_pbe0": 4.933, "dielectric_dependent_pbe0_with_vibrations": 4.831}, "cations": {"Be": {"anions_around": 3.423, "median_bond_angstrom": 1.61}, "Hf": {"anions_around": 6.154, "median_bond_angstrom": 2.132}}, "largest_force_left_ev_angstrom": 0.026, "structure_from_learned_potential": {"lattice_angstrom": [[10.922, 0.0, 0.0], [0.0, 10.922, 0.0], [0.0, 0.0, 10.922]], "sites_fractional": [["O", 0.0335, 0.1443, 0.5765], ["N", 0.2379, 0.9541, 0.1008], ["Hf", 0.6455, 0.4743, 0.6455], ["N", 0.3997, 0.2579, 0.3541], ["O", 0.3982, 0.7585, 0.1936], ["Be", 0.1231, 0.2554, 0.5952], ["Be", 0.3007, 0.8595, 0.2038], ["O", 0.8642, 0.3269, 0.1279], ["O", 0.845, 0.6868, 0.2733], ["Hf", 0.7193, 0.18, 0.5791], ["O", 0.1694, 0.1803, 0.9947], ["O", 0.8434, 0.4456, 0.3398], ["Be", 0.8885, 0.6863, 0.0302], ["O", 0.1369, 0.5155, 0.3405], ["Be", 0.7392, 0.5638, 0.866], ["O", 0.0717, 0.7763, 0.3422], ["Be", 0.8534, 0.6114, 0.6246], ["O", 0.2697, 0.9066, 0.3322], ["O", 0.0541, 0.0154, 0.3782], ["Be", 0.1842, 0.3499, 0.756], ["Be", 0.6525, 0.5664, 0.0749], ["Hf", 0.9827, 0.2143, 0.9946], ["Be", 0.2644, 0.2697, 0.057], ["Be", 0.7168, 0.8002, 0.9122], ["Be", 0.9452, 0.7123, 0.816], ["N", 0.528, 0.1483, 0.6072], ["N", 0.7434, 0.9225, 0.2297], ["N", 0.0982, 0.9204, 0.6041], ["Be", 0.8933, 0.3355, 0.2678], ["O", 0.7899, 0.0215, 0.6672], ["Hf", 0.8626, 0.9647, 0.0959], ["O", 0.6002, 0.5617, 0.8013], ["O", 0.2984, 0.837, 0.8917], ["Hf", 0.5733, 0.825, 0.1637], ["O", 0.5803, 0.4572, 0.4533], ["Be", 0.1331, 0.9005, 0.3458], ["Hf", 0.1957, 0.81, 0.7268], ["N", 0.1655, 0.6653, 0.1112], ["N", 0.1844, 0.6734, 0.5981], ["O", 0.9751, 0.2448, 0.3324], ["Be", 0.8682, 0.4463, 0.0325], ["Be", 0.3545, 0.6966, 0.6038], ["Hf", 0.3714, 0.0275, 0.9737], ["Hf", 0.1146, 0.511, 0.9779], ["O", 0.1678, 0.3116, 0.4702], ["Hf", 0.3365, 0.5879, 0.1468], ["O", 0.8289, 0.695, 0.9009], ["O", 0.6465, 0.208, 0.3888], ["O", 0.4756, 0.3796, 0.6836], ["O", 0.5716, 0.1243, 0.9452], ["Hf", 0.4123, 0.4886, 0.8379], ["O", 0.9547, 0.1681, 0.8172], ["Hf", 0.5322, 0.2225, 0.7861], ["Be", 0.697, 0.0636, 0.9479], ["Hf", 0.028, 0.6307, 0.2457], ["O", 0.3312, 0.4544, 0.5146], ["N", 0.9594, 0.5682, 0.5176], ["O", 0.6291, 0.5116, 0.2103], ["O", 0.23, 0.4439, 0.845], ["N", 0.975, 0.3923, 0.9254], ["Hf", 0.7141, 0.5856, 0.3621], ["Be", 0.9309, 0.2103, 0.4672], ["O", 0.277, 0.0928, 0.4904], ["Hf", 0.011, 0.7588, 0.5273], ["O", 0.0639, 0.9207, 0.8536], ["O", 0.832, 0.0943, 0.4423], ["O", 0.9568, 0.8057, 0.0756], ["N", 0.9049, 0.7615, 0.6854], ["O", 0.6117, 0.2717, 0.1346], ["O", 0.382, 0.6514, 0.7459], ["Hf", 0.2413, 0.3583, 0.3012], ["O", 0.4385, 0.6692, 0.4903], ["N", 0.5863, 0.902, 0.5037], ["N", 0.635, 0.7176, 0.0267], ["Be", 0.9179, 0.985, 0.4276], ["Be", 0.4286, 0.5327, 0.4428], ["O", 0.5031, 0.0018, 0.2646], ["O", 0.7599, 0.936, 0.942], ["Be", 0.1348, 0.0442, 0.5177], ["O", 0.3489, 0.8509, 0.6341], ["O", 0.0715, 0.3825, 0.6733], ["N", 0.4211, 0.5885, 0.9893], ["O", 0.4685, 0.3311, 0.9244], ["Hf", 0.3677, 0.264, 0.5476], ["Be", 0.5123, 0.2381, 0.0335], ["Be", 0.531, 0.7669, 0.4467], ["O", 0.1914, 0.1714, 0.2417], ["Hf", 0.5562, 0.3463, 0.2973], ["Be", 0.8128, 0.8174, 0.3198], ["Be", 0.0445, 0.1317, 0.2768], ["Be", 0.1525, 0.0824, 0.1124], ["N", 0.7127, 0.635, 0.5567], ["O", 0.0797, 0.6798, 0.8685], ["N", 0.6026, 0.8388, 0.7671], ["Hf", 0.9697, 0.0061, 0.7152], ["Be", 0.7438, 0.2546, 0.0939], ["O", 0.9461, 0.5648, 0.0838], ["N", 0.0026, 0.0778, 0.1356], ["Hf", 0.4817, 0.7476, 0.8897], ["N", 0.8537, 0.3191, 0.5535], ["N", 0.8537, 0.8568, 0.4551], ["O", 0.6054, 0.7336, 0.3274], ["Hf", 0.1411, 0.5048, 0.5343], ["O", 0.4917, 0.9037, 0.0128], ["Be", 0.8927, 0.4391, 0.4744], ["Hf", 0.8935, 0.342, 0.7465], ["O", 0.4002, 0.0643, 0.7975], ["O", 0.2449, 0.2467, 0.6865], ["Hf", 0.4895, 0.9579, 0.6619], ["Hf", 0.6551, 0.0179, 0.3682], ["O", 0.3967, 0.4868, 0.2937], ["O", 0.7386, 0.4895, 0.9889], ["Hf", 0.3388, 0.0806, 0.3155], ["Hf", 0.7347, 0.8216, 0.6119], ["Hf", 0.138, 0.8238, 0.0037], ["O", 0.3831, 0.183, 0.0822], ["O", 0.7936, 0.1421, 0.0192], ["O", 0.8191, 0.5154, 0.7388], ["N", 0.222, 0.4079, 0.1109], ["N", 0.7053, 0.2869, 0.742]]}, "structure_after_r2scan": {"lattice_angstrom": [[10.857, 0.079, -0.06], [0.079, 10.867, 0.211], [-0.06, 0.211, 11.056]], "sites_fractional": [["O", 0.0426, 0.1422, 0.5809], ["N", 0.2356, 0.9497, 0.0945], ["Hf", 0.6388, 0.4808, 0.6492], ["N", 0.3984, 0.2583, 0.3576], ["O", 0.3988, 0.7573, 0.1918], ["Be", 0.1284, 0.2539, 0.6019], ["Be", 0.3007, 0.8602, 0.2015], ["O", 0.8646, 0.3249, 0.1307], ["O", 0.844, 0.6859, 0.2751], ["Hf", 0.7193, 0.1835, 0.5735], ["O", 0.1706, 0.1793, 0.998], ["O", 0.841, 0.442, 0.3401], ["Be", 0.888, 0.6848, 0.0272], ["O", 0.132, 0.5127, 0.3378], ["Be", 0.7367, 0.5656, 0.8656], ["O", 0.0679, 0.7793, 0.3383], ["Be", 0.8502, 0.6119, 0.6237], ["O", 0.2704, 0.9063, 0.327], ["O", 0.0591, 0.0155, 0.3849], ["Be", 0.1862, 0.3485, 0.7596], ["Be", 0.6522, 0.5686, 0.0754], ["Hf", 0.9828, 0.2149, 0.9948], ["Be", 0.2658, 0.2667, 0.0614], ["Be", 0.7165, 0.8032, 0.9155], ["Be", 0.9428, 0.7116, 0.8131], ["N", 0.527, 0.1549, 0.6094], ["N", 0.7461, 0.9226, 0.2211], ["N", 0.0932, 0.9142, 0.6072], ["Be", 0.8965, 0.3367, 0.2679], ["O", 0.7913, 0.0224, 0.6627], ["Hf", 0.8666, 0.9636, 0.093], ["O", 0.5967, 0.5668, 0.8024], ["O", 0.2942, 0.8359, 0.887], ["Hf", 0.5743, 0.8288, 0.1616], ["O", 0.5835, 0.4516, 0.4545], ["Be", 0.1336, 0.9012, 0.343], ["Hf", 0.1953, 0.7962, 0.7249], ["N", 0.1659, 0.6612, 0.1079], ["N", 0.1809, 0.6702, 0.5905], ["O", 0.9891, 0.2495, 0.3329], ["Be", 0.8673, 0.446, 0.0338], ["Be", 0.3524, 0.6977, 0.5987], ["Hf", 0.3657, 0.0338, 0.9721], ["Hf", 0.1143, 0.5089, 0.9782], ["O", 0.1745, 0.3082, 0.4764], ["Hf", 0.3396, 0.588, 0.1468], ["O", 0.8278, 0.6968, 0.8985], ["O", 0.6454, 0.201, 0.3883], ["O", 0.4725, 0.386, 0.6871], ["O", 0.5726, 0.1256, 0.9463], ["Hf", 0.4105, 0.4906, 0.8412], ["O", 0.9553, 0.169, 0.8194], ["Hf", 0.5333, 0.2249, 0.7855], ["Be", 0.6991, 0.0665, 0.9488], ["Hf", 0.0276, 0.6355, 0.2408], ["O", 0.3303, 0.459, 0.5156], ["N", 0.9549, 0.5679, 0.5148], ["O", 0.6256, 0.5179, 0.2117], ["O", 0.2289, 0.441, 0.8481], ["N", 0.9728, 0.3936, 0.926], ["Hf", 0.7124, 0.5855, 0.3642], ["Be", 0.9406, 0.2118, 0.4685], ["O", 0.2864, 0.0834, 0.5012], ["Hf", 0.0063, 0.7582, 0.524], ["O", 0.0519, 0.9175, 0.856], ["O", 0.8405, 0.1017, 0.4422], ["O", 0.9571, 0.8, 0.0766], ["N", 0.9005, 0.7542, 0.6799], ["O", 0.6114, 0.2725, 0.1371], ["O", 0.372, 0.6548, 0.7457], ["Hf", 0.2343, 0.3521, 0.3001], ["O", 0.4389, 0.6693, 0.4894], ["N", 0.5804, 0.906, 0.5036], ["N", 0.6352, 0.7207, 0.0267], ["Be", 0.9216, 0.9892, 0.4281], ["Be", 0.4247, 0.5346, 0.4397], ["O", 0.5109, 0.9993, 0.2663], ["O", 0.7611, 0.9387, 0.9401], ["Be", 0.14, 0.0388, 0.5229], ["O", 0.3438, 0.8493, 0.6291], ["O", 0.0736, 0.38, 0.6738], ["N", 0.4183, 0.5902, 0.9884], ["O", 0.4727, 0.3321, 0.9237], ["Hf", 0.3685, 0.2698, 0.5498], ["Be", 0.515, 0.2368, 0.0334], ["Be", 0.5326, 0.7681, 0.448], ["O", 0.1994, 0.1616, 0.2445], ["Hf", 0.5559, 0.346, 0.2984], ["Be", 0.8133, 0.8166, 0.3156], ["Be", 0.0506, 0.1302, 0.2789], ["Be", 0.1541, 0.0781, 0.1161], ["N", 0.7074, 0.6385, 0.5548], ["O", 0.079, 0.6762, 0.8643], ["N", 0.5972, 0.8429, 0.764], ["Hf", 0.9704, 0.0095, 0.7156], ["Be", 0.7442, 0.2543, 0.0969], ["O", 0.9449, 0.562, 0.0844], ["N", 0.0039, 0.077, 0.1417], ["Hf", 0.4794, 0.7523, 0.8902], ["N", 0.8617, 0.316, 0.5536], ["N", 0.8425, 0.8661, 0.4481], ["O", 0.6075, 0.7409, 0.3299], ["Hf", 0.1389, 0.5024, 0.5311], ["O", 0.486, 0.9052, 0.0113], ["Be", 0.8931, 0.4376, 0.473], ["Hf", 0.8933, 0.3433, 0.7436], ["O", 0.4011, 0.0632, 0.7973], ["O", 0.2507, 0.2473, 0.6924], ["Hf", 0.4781, 0.9636, 0.6557], ["Hf", 0.6704, 0.0094, 0.3697], ["O", 0.3945, 0.4858, 0.2969], ["O", 0.7359, 0.491, 0.9901], ["Hf", 0.3509, 0.0759, 0.3299], ["Hf", 0.7275, 0.8218, 0.6153], ["Hf", 0.1401, 0.8226, 0.9993], ["O", 0.3864, 0.1821, 0.0805], ["O", 0.7941, 0.145, 0.0189], ["O", 0.815, 0.5163, 0.7392], ["N", 0.2235, 0.4036, 0.1125], ["N", 0.7044, 0.2904, 0.7343]]}, "run_times": ["r²SCAN and HSE06 on the channel's crystal in our DFT code (4 atoms): 11 s on 16 vCPUs (Intel Xeon).", "melt, quench and vibrations of the glass with PET-MAD, 6 runs (120 atoms): 2,384 to 2,789 s each on 4 vCPUs (AMD EPYC).", "r²SCAN relaxation of the glass in our DFT code, 6 runs (120 atoms): 161 to 2,088 s each on 16 vCPUs (AMD EPYC, Intel Xeon).", "levels of the glass in our DFT code, once with HSE06 and twice with dielectric-dependent PBE0, 6 runs (120 atoms): 482 to 999 s each on 16 vCPUs (AMD EPYC, Intel Xeon).", "melt and quench of the insulator on the channel with PET-MAD, 10 runs (305 atoms): 638 to 2,749 s each on 16 vCPUs (AMD EPYC, Intel Xeon).", "r²SCAN relaxation of the stack in our DFT code, 10 runs (395 atoms): 361 to 945 s each on 16 vCPUs (AMD EPYC, Intel Xeon)."]}